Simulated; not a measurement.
{"formula": "Ti4In3Al", "space_group": "P4/mmm", "property": "surface energy and work function", "of": {"face": "(1 0 0)", "terminations": ["half a plane of Ti, with In3Al at 1.46 Å beneath it as cut", "half a plane of Ti, with In3Al at 1.46 Å beneath it as cut"]}, "method": {"name": "r²SCAN on a slab", "program": "dft"}, "notes": ["The cut leaves half of one plane on each side, and a face that ends in a whole plane can have very different values.", "The slab's two sides end in the same planes, but their atoms may lie differently, so its energy and stress are their means, and any pair of numbers has one for each.", "The slab is bare and stoichiometric. A learned potential (PET-OMat) chose its cut and starting positions, from which r²SCAN relaxed it, with its middle held.", "The remaining notes are on the crystal's structure and ground state.", "r²SCAN can give a metal moments that are too large, or that the real one lacks, and can choose the wrong order."], "caution": "Some of these results are doubtful; see the notes after them.", "values": {"mean_surface_energy_J_per_m2": null, "work_function_eV": null}, "structure": {"cell": {"a": 2.936, "c": 17.036}, "sites": [["Ti", "2g", 0, 0, 0.1289], ["Ti", "2g", 0, 0, 0.3885], ["In", "1c", 0.5, 0.5, 0], ["In", "2h", 0.5, 0.5, 0.2584], ["Al", "1d", 0.5, 0.5, 0.5]], "relaxed_in": "r²SCAN", "starting_structure": "a calculated one from the Alexandria database", "slab": {"atoms": 32, "thickness_A": 11.7, "surface_cell": {"a": 2.95, "b": 17.04, "gamma": 90.0}}}, "ground_state": {"method": "r²SCAN", "program": "dft", "energy_above_hull_meV_per_atom": 5, "magnetic_order": "antiferromagnetic"}, "notes_on_the_results": {"notes": ["The slab, or the cell that it's set against, may not have kept the crystal's state of spins and orbitals. So its figures are unreliable, and none is given as a value.", "The cut breaks 23.9 Ti–In (3.02 to 3.04 Å), 8.0 Ti–Al (2.81 Å), 8.0 Ti–Ti (2.92 Å), 6.0 In–In (2.92 Å) and 2.0 Al–Al (2.92 Å) bonds per nm², for the two new faces together.", "The remaining notes are on the crystal's structure and ground state.", "In its magnetic order, a distortion strains the crystal by up to 0.4%, which is averaged out in the structure that is given."], "on_the_method": {"known_error": "None applies, since it gives no value."}}, "run_times": {"this_property": ["The learned potential PET-OMat, first guess at the structure, which DFT may not use (16 atoms): 10 s on 4 vCPUs (Intel Xeon).", "The learned potential PET-OMat, screening and relaxations of candidate slabs, 4 runs: from 35 s (at most 96 atoms, 1 face) to 2.3 min (at most 96 atoms, 12 faces) on 16 vCPUs (AMD EPYC), summing to 4.8 min.", "r²SCAN relaxation in a fixed cell, 6 runs (spin-polarised, cell with vacuum): from 55 s (16 atoms, 91 k-points, 5 steps) to 14 min (32 atoms, 39 k-points, 6 steps) on 16 vCPUs, summing to 43 min.", "r²SCAN single point, 9 runs (spin-polarised): from 36 s (16 atoms, 760 k-points) to 4.5 min (48 atoms, 57 k-points, cell with vacuum) on 16 vCPUs, summing to 21 min.", "Together these used 19 vCPU-hours.", "These runs were for 6 cuts of its faces together."]}}